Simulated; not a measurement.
{"material": "Al0.67Sc0.33N with Ga on 16.7% of the cation sites, as a (0001) film at -2% biaxial strain", "wanted": "its permittivity, stiffness and piezoelectric constants", "series": ["Al0.67Sc0.33N with 8 X on cation sites, in a cell of 48 formula units, as a film at -2% strain: the element X changes", "Al0.67Sc0.33N with n Ga on cation sites, in a cell of 48 formula units, as a film at -2% strain: the number n changes", "Al0.67Sc0.33N with 8 Ga on cation sites, in a cell of 48 formula units, as a film: the strain changes"], "method": "Plane-wave PAW DFT in our DFT code, at 0 K, in a neutral periodic cell of 48 formula units, Al24Sc16Ga8N48, with a smooth cutoff centred at 570 eV (510 in HSE06). Structures were searched with the learned potential PET-MAD, and relaxed on the forces of r²SCAN+rVV10. The cations are in one fixed quasi-random arrangement. The film is a bulk cell with no surfaces, whose plane is held at this strain from the same composition's stress-free wurtzite phase (positive is tensile). Its height is free. Values in r²SCAN, PBEsol and LDA are each relaxed again in that functional, on its own lattice. Gaps are between the last filled and the first empty level on four k-points that include Γ, after a search for lower electronic states, and HSE06's are on the r²SCAN+rVV10 structures. Optical permittivities and Born charges are by perturbation theory, on k-points that our DFT code refines. The ions' harmonic response, the stiffness and the Berry phases are by finite differences on the k-point (¼, ¼, ¼).", "definitions": "Permittivities are relative and at fixed strain, stiffnesses are at fixed field, and piezoelectric constants are the proper ones. All are those of one domain, with no part from moving walls, hopping defects or a change of phase. Axis 3 is c, from a cation to the anion that it bonds along c, and the tensors are averaged about it. d33f = e33/C33 and e31f = e31 − e33·C13/C33 are a clamped film's, kt² = e33²/(e33² + ε₀·ε33·C33), and the sound speed is the longitudinal one at open circuit. Stiffnesses are the slopes of the stress in the strained state, and C13 is that of σ3. The effective polar frequency is that at which one vibration with all the Born charges' strength would give the ions' part of the permittivity. The shifts are means along axis 3, for a field or a strain along it, and linearity is tested only there. Coordinations are Hoppe's effective ones.", "known_errors": ["Mean errors of r²SCAN+rVV10 against measurements at room temperature, with marks that were set beforehand: undoped wurtzites' stiffness, 5% on 15 values (mark 10%); undoped wurtzites' piezoelectric constants, 17% on 6 values (mark 20%); undoped wurtzites' static permittivity, 8% on 5 values (mark 15%); AlScN's stiffness, 5% on 14 values (mark 10%) and 8% on 6 changes with doping (mark 50%); AlScN's piezoelectric constants e, 10% on 11 values (mark 20%) and 22% on 2 changes with doping (mark 50%); AlScN's piezoelectric constants d, 13% on 7 values (mark 30%); d33 in wurtzite alloys other than AlScN, 57% on 4 values (mark 30%), which misses; their gain in d33, 37% on 6 changes with doping (mark 50%); AlN alloys' coupling, 36% on 7 values (mark 30%) and 65% on 2 changes with doping (mark 50%), which misses; AlN alloys' sound speed, 6% on 5 values (mark 7%) and 20% on 3 changes with doping (mark 50%); AlN alloys' static permittivity, 19% on 8 values (mark 20%); wurtzites' optical permittivity, 12% on 11 values (mark 10%) and 37% on 5 changes with doping (mark 50%), which misses.", "For AlN and its alloys alone, the sizes were off by these amounts: static permittivity −35 to +15% (9 values); constants e −13 to +24% (14 values); constants d −22 to +28% (9 values); coupling −4 to +94% (7 values); stiffness −16 to +14% (19 values); optical permittivity −6 to −3% (3 values).", "Most alloys' measured values are films' or resonators', and laboratories differ by up to about half, so that error may not all be the method's. Strained films, GaN's piezoelectric constants and hosts other than AlN, GaN and ZnO weren't checked against measurements.", "Against denser k-meshes, in three alloys, the semilocal permittivities, stiffnesses and e33 moved by 0.2% at most, and the shears' e by under 2%.", "In 8 polar cells VASP, along our DFT code's patterns of shifts, differed on average by 12.6% in the ions' part of ε33, 1.2% in e33 and 0.3% in C33.", "In 12 nitride alloys, the standard deviation between two or three quasi-random arrangements was 0 to 8% in e33, 1 to 12% in d33f and 0 to 5% in ε33."], "phases": {"wurtzite": {"static_permittivity_33": {"r²SCAN+rVV10": 11.73, "r²SCAN": 11.77, "PBEsol": 12.44, "LDA": 12.21}, "static_permittivity_11": {"r²SCAN+rVV10": 9.51, "r²SCAN": 9.55, "PBEsol": 10.09, "LDA": 9.9}, "optical_permittivity_33": {"r²SCAN+rVV10": 5.34, "r²SCAN": 5.32, "PBEsol": 5.83, "LDA": 5.77}, "optical_permittivity_11": {"r²SCAN+rVV10": 5.13, "r²SCAN": 5.11, "PBEsol": 5.57, "LDA": 5.52}, "e33_C_per_m2": {"r²SCAN+rVV10": 1.63, "r²SCAN": 1.54, "PBEsol": 1.66, "LDA": 1.79}, "e31_C_per_m2": {"r²SCAN+rVV10": -0.75, "r²SCAN": -0.72, "PBEsol": -0.75, "LDA": -0.78}, "e15_C_per_m2": {"r²SCAN+rVV10": -0.4, "r²SCAN": -0.39, "PBEsol": -0.4, "LDA": -0.42}, "d33f_pm_per_V": {"r²SCAN+rVV10": 6.02, "r²SCAN": 5.65, "PBEsol": 6.61, "LDA": 6.94}, "e31f_C_per_m2": {"r²SCAN+rVV10": -1.57, "r²SCAN": -1.48, "PBEsol": -1.63, "LDA": -1.77}, "thickness_coupling_kt2_percent": {"r²SCAN+rVV10": 8.6, "r²SCAN": 7.7, "PBEsol": 9.1, "LDA": 10.3}, "C33_GPa": {"r²SCAN+rVV10": 271, "r²SCAN": 273, "PBEsol": 252, "LDA": 258}, "C11_GPa": {"r²SCAN+rVV10": 323, "r²SCAN": 323, "PBEsol": 305, "LDA": 319}, "C12_GPa": {"r²SCAN+rVV10": 163, "r²SCAN": 160, "PBEsol": 158, "LDA": 168}, "C13_GPa": {"r²SCAN+rVV10": 137, "r²SCAN": 133, "PBEsol": 133, "LDA": 143}, "C44_GPa": {"r²SCAN+rVV10": 82, "r²SCAN": 82, "PBEsol": 76, "LDA": 79}, "sound_speed_along_c_km_per_s": {"r²SCAN+rVV10": 8.7, "r²SCAN": 8.72, "PBEsol": 8.42, "LDA": 8.48}, "gap_eV": {"r²SCAN+rVV10": 3.93, "r²SCAN": 3.95, "PBEsol": 3.47, "LDA": 3.47, "HSE06": 4.83}, "lattice_constants_A": {"r²SCAN+rVV10": [3.204, 5.164], "r²SCAN": [3.207, 5.177], "PBEsol": [3.208, 5.161], "LDA": [3.184, 5.11]}, "what_explains_them_in_r²SCAN+rVV10": {"c_over_a": 1.611, "mean_u": 0.3824, "least_and_most_buckling_of_a_column_A": [0.44, 0.72], "volume_per_cation_site_A3": 22.96, "density_g_per_cm3": 3.913, "by_element": {"Al": {"coordination": 4.0, "bond_A": 1.891, "bader_charge_e": 2.5, "born_charge_11_33_e": [2.64, 2.71], "shift_against_N_pm_per_MV_per_cm": 0.22, "shift_against_N_pm_per_percent_of_strain": 0.71}, "Sc": {"coordination": 4.0, "bond_A": 2.058, "bader_charge_e": 1.87, "born_charge_11_33_e": [3.04, 3.19], "shift_against_N_pm_per_MV_per_cm": 0.36, "shift_against_N_pm_per_percent_of_strain": 2.05}, "Ga": {"coordination": 4.0, "bond_A": 1.949, "bader_charge_e": 1.64, "born_charge_11_33_e": [2.63, 2.83], "shift_against_N_pm_per_MV_per_cm": 0.27, "shift_against_N_pm_per_percent_of_strain": 0.7}, "N": {"coordination": 3.8, "bond_A": 1.941, "bader_charge_e": -2.15, "born_charge_11_33_e": [-2.77, -2.89]}}, "mean_stress_in_the_plane_GPa": -6.4, "effective_polar_frequency_11_33_per_cm": [612, 528], "ions'_part_of_the_permittivity_33": {"linear": 6.39, "between fields of ±1 MV/cm": 6.38}, "with_the_ions_clamped": {"e33_C_per_m2": -0.74, "C33_GPa": 393}, "ions'_part_of_e33_C_per_m2": {"linear": 2.37, "between strains of ±0.5%": 2.37}}}}, "changes": {"from": "Al0.67Sc0.33N with Ga on 16.7% of the cation sites, as a (0001) film at 0% biaxial strain", "the wurtzite phase's static permittivity along c": {"r²SCAN+rVV10": -1.32, "r²SCAN": -1.26, "PBEsol": -1.47, "LDA": -1.51, "methods_agree_on_the_sign": "yes"}, "the wurtzite phase's e33, in C/m²": {"r²SCAN+rVV10": -0.71, "r²SCAN": -0.69, "PBEsol": -0.77, "LDA": -0.81, "methods_agree_on_the_sign": "yes"}, "the wurtzite phase's d33 with its plane clamped, in pm/V": {"r²SCAN+rVV10": -4.77, "r²SCAN": -4.49, "PBEsol": -5.72, "LDA": -6.03, "methods_agree_on_the_sign": "yes"}, "the wurtzite phase's thickness coupling kt², in %": {"r²SCAN+rVV10": -9.3, "r²SCAN": -8.7, "PBEsol": -10.5, "LDA": -11.4, "methods_agree_on_the_sign": "yes"}, "the wurtzite phase's C33, in GPa": {"r²SCAN+rVV10": 54, "r²SCAN": 53, "PBEsol": 55, "LDA": 58, "methods_agree_on_the_sign": "yes"}}, "r²SCAN+rVV10_structure_of_the_wurtzite_phase": {"cell_A": [[9.613, 0.0, 0.0], [0.0, 11.1, 0.0], [0.0, 0.0, 10.327]], "fractional_positions": {"Al": "0.9992 0.0090 0.9988; 0.1659 0.2438 0.0010; 0.9974 0.1602 0.2477; 0.9946 0.0069 0.5017; 0.9947 0.1668 0.7517; 0.1587 0.9255 0.2551; 0.9918 0.4959 0.5087; 0.9960 0.6692 0.7459; 0.1597 0.9206 0.7491; 0.3333 0.1675 0.2578; 0.5050 0.4085 0.2571; 0.5097 0.2500 0.4963; 0.3375 0.4961 0.0080; 0.5001 0.7483 0.9988; 0.5079 0.9202 0.2559; 0.5102 0.7503 0.5036; 0.5039 0.9137 0.7456; 0.8329 0.2445 0.9975; 0.6697 0.1620 0.2562; 0.8327 0.2482 0.5031; 0.6726 0.1635 0.7455; 0.8367 0.9226 0.2545; 0.6744 0.4999 0.5033; 0.8387 0.9223 0.7470", "Sc": "0.1623 0.4102 0.2434; 0.9971 0.4955 0.9871; 0.1583 0.7550 0.0009; 0.1603 0.7543 0.4961; 0.3327 0.9968 0.0061; 0.5027 0.2523 0.0054; 0.3368 0.0000 0.4866; 0.3316 0.1635 0.7408; 0.5062 0.4151 0.7453; 0.3378 0.6716 0.2412; 0.3341 0.4965 0.4921; 0.3341 0.6699 0.7540; 0.6687 0.9995 0.9960; 0.8316 0.4105 0.2517; 0.8318 0.7552 0.9937; 0.6680 0.6696 0.2504", "Ga": "0.1556 0.2515 0.5005; 0.1635 0.4139 0.7548; 0.9949 0.6717 0.2578; 0.6727 0.9998 0.5026; 0.8322 0.4117 0.7486; 0.6621 0.4983 0.0008; 0.8302 0.7524 0.5051; 0.6715 0.6696 0.7497", "N": "0.9980 0.0014 0.1859; 0.1650 0.2307 0.1861; 0.9907 0.1662 0.4345; 0.1475 0.4167 0.4425; 0.9994 0.0060 0.6866; 0.1492 0.2512 0.6894; 0.9995 0.1714 0.9381; 0.1812 0.4068 0.9494; 0.9954 0.5114 0.1850; 0.1573 0.7633 0.2050; 0.9865 0.6554 0.4465; 0.1489 0.9295 0.4355; 0.9984 0.5031 0.6963; 0.1540 0.7575 0.6994; 0.9964 0.6658 0.9250; 0.1543 0.9287 0.9329; 0.3358 0.0004 0.2174; 0.5028 0.2436 0.2084; 0.3351 0.1841 0.4432; 0.5194 0.4117 0.4417; 0.3329 0.9838 0.6907; 0.5150 0.2403 0.6794; 0.3273 0.1684 0.9413; 0.4949 0.4240 0.9430; 0.3464 0.4886 0.1950; 0.5054 0.7686 0.1789; 0.3468 0.6760 0.4440; 0.5173 0.9077 0.4374; 0.3247 0.4962 0.6902; 0.5114 0.7550 0.6850; 0.3376 0.6603 0.9619; 0.4993 0.9033 0.9279; 0.6696 0.0014 0.2011; 0.8328 0.2343 0.1829; 0.6717 0.1671 0.4404; 0.8330 0.4120 0.4547; 0.6698 0.9988 0.6950; 0.8342 0.2439 0.6873; 0.6748 0.1707 0.9279; 0.8193 0.4044 0.9392; 0.6561 0.4929 0.1891; 0.8400 0.7639 0.1947; 0.6669 0.6628 0.4508; 0.8395 0.9193 0.4406; 0.6791 0.5070 0.6848; 0.8375 0.7578 0.6961; 0.6556 0.6629 0.9400; 0.8472 0.9283 0.9287"}}, "run_times": ["one phase's search with PET-MAD, and its r²SCAN+rVV10 relaxations in our DFT code, 2 runs (96 atoms): 183 to 266 s each on 4 vCPUs (AMD EPYC).", "one phase's r²SCAN+rVV10 relaxations in our DFT code as a clamped film, with starts and steps from PET-MAD (96 atoms): 132 s on 4 vCPUs (AMD EPYC).", "r²SCAN+rVV10 relaxations and responses to fields and strains, for 1 phase, in our DFT code (96 atoms): 631 s on 16 vCPUs (AMD EPYC).", "the phases relaxed again in r²SCAN, in our DFT code, with steps from PET-MAD (96 atoms): 69 s on 8 vCPUs (AMD EPYC).", "r²SCAN relaxations and responses to fields and strains, for 1 phase, in our DFT code (96 atoms): 467 s on 16 vCPUs (AMD EPYC).", "the phases relaxed again in PBEsol, in our DFT code, with steps from PET-MAD (96 atoms): 88 s on 8 vCPUs (AMD EPYC).", "PBEsol relaxations and responses to fields and strains, for 1 phase, in our DFT code (96 atoms): 316 s on 16 vCPUs (AMD EPYC).", "the phases relaxed again in LDA, in our DFT code, with steps from PET-MAD (96 atoms): 91 s on 8 vCPUs (AMD EPYC).", "LDA relaxations and responses to fields and strains, for 1 phase, in our DFT code (96 atoms): 273 s on 16 vCPUs (AMD EPYC).", "HSE06 single points in our DFT code, with a search for lower electronic states (96 atoms): 11 s on one H200."]}